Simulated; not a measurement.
{"formula": "Rb3PrNd2Te6", "space_group": "C2/m", "property": "orbital make-up of the electronic states", "method": {"name": "r²SCAN+rVV10, with Löwdin's projections of the states", "program": "our DFT code", "known_error": "In our tests on 61 crystals, our DFT code and VASP agreed within 0.05 eV on a centre and 1 point on a share nine times in ten, but another choice of orbitals often changes a share by 10 to 60% of itself, and typically moves a centre by 0.1 eV, or by 0.3 for an early metal's d and 0.7 for a metal's p."}, "notes": ["Our DFT code projects the states on free atoms' orbitals, made orthogonal by Löwdin's method, and our own script averages over energy, so counts and shares are approximate.", "A shell's centre is the mean energy of the middle 80% of its filled states, over all its element's atoms, and its marks are the means around their 10% and 90% points. Its count includes its share of the bonds, so a formally empty shell has one too.", "Energies are from the valence-band top, and states are counted down to −17 eV. A shell may have gaps between its marks, so its centre is a mean and needn't be a level. Weight in a distant band can pull a mark far out, and the centre too.", "The shares of the highest filled and the lowest empty state are means over any states that are degenerate with them. Those within 0.3 eV can differ, since a flatter band nearby can outweigh that state.", "The rest of the states lies in shells that aren't named, such as most elements' outer s, or in no orbital, as between the atoms. Most metals' empty p shells aren't projected on, so their neighbours' counts and shares take in part of that weight.", "The d shells of Pr and Nd are wide enough to take in part of the neighbours' states, so their weight in the filled states can be too high.", "These states are calculated without spin–orbit coupling, which would split Rb 4p and Te 5p.", "The remaining notes are on the crystal's structure and ground state.", "Pr and Nd are calculated as trivalent, with their 4f electrons held in the core, so those moments and levels are left out. Their PAW files are pslibrary's, regenerated with an added f projector that was set by agreement with VASP.", "The gap in r²SCAN+rVV10 is typically 20 to 30% too narrow, by our tests.", "With spin–orbit coupling a gap in r²SCAN+rVV10 is usually too narrow, so it needn't be nearer the real one than the gap without.", "The ground state's values with spin–orbit coupling are our DFT code's without it, plus the changes that VASP finds in r²SCAN, since our DFT code can't add it with our PAW files that hold 4f electrons in the core."], "caution": "The crystal's structure or ground state is in some doubt; see the notes after the results.", "structure": {"cell": {"a": 8, "b": 13.857, "c": 8.862, "beta": 107.51}, "sites": [["Rb", "2a", 0, 0, 0], ["Rb", "4g", 0, 0.3339, 0], ["Pr", "2d", 0, 0.5, 0.5], ["Nd", "4h", 0, 0.1667, 0.5], ["Te", "4i", 0.2344, 0, 0.7086], ["Te", "8j", 0.2372, 0.3324, 0.7088]], "relaxed_in": "r²SCAN+rVV10", "starting_structure": "a calculated one from the Alexandria database"}, "values": {"filled_shells": {"Rb 4p": {"electrons_per_atom": 6.0, "centre_eV": -10.98, "lower_mark_eV": -11.2, "upper_mark_eV": -10.5}, "Pr 5d": {"electrons_per_atom": 1.8, "centre_eV": null, "lower_mark_eV": null, "upper_mark_eV": -1.1}, "Nd 5d": {"electrons_per_atom": 1.8, "centre_eV": null, "lower_mark_eV": null, "upper_mark_eV": -1.1}, "Te 5s": {"electrons_per_atom": 1.7, "centre_eV": -9.85, "lower_mark_eV": -10.5, "upper_mark_eV": -9.7}, "Te 5p": {"electrons_per_atom": 4.8, "centre_eV": -1.48, "lower_mark_eV": -2.4, "upper_mark_eV": -0.6}}, "shares_within_0.3_eV_of_the_valence_band_top_percent": {"Te 5p": 94, "Nd 5d": 2, "Pr 5d": 1, "the rest": 2}, "shares_within_0.3_eV_of_the_conduction_band_bottom_percent": {"Nd 5d": 51, "Pr 5d": 27, "Te 5p": 8, "the rest": 14}, "shares_of_the_highest_filled_state_percent": {"Te 5p": 99, "the rest": 1}, "shares_of_the_lowest_empty_state_percent": {"Nd 5d": 51, "Pr 5d": 27, "Te 5p": 6, "the rest": 15}}, "ground_state": {"method": "r²SCAN+rVV10", "program": "our DFT code", "energy_above_hull_meV_per_atom": 0, "magnetic_order_without_4f_moments": "none"}, "notes_on_the_results": {"notes": ["Part of Pr 5d lies far down, among the s bands, which pull its lower mark down to −7.7 eV, and can pull its centre too, which comes out at −2.12 eV, so neither is given as a value.", "Part of Nd 5d lies far down, among the s bands, which pull its lower mark down to −7.8 eV, and can pull its centre too, which comes out at −2.12 eV, so neither is given as a value.", "The highest energy at which Rb 4p holds most of the states is −10.85 eV, and the next band begins 0.35 eV above that.", "The remaining notes are on the crystal's structure and ground state.", "The ground state's band edges weren't searched for again with spin–orbit coupling, so its gap with that may be too wide."]}, "run_times": {"this_property": ["Our DFT code, r²SCAN+rVV10 single point with density of states (12 atoms, 48 k-points, 567-point k-mesh for the density of states): 41 s on 16 vCPUs (AMD EPYC)."]}}